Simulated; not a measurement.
{"formula": "CaY3Mg2", "space_group": "P4/mmm", "property": "plasma frequency and Fermi velocity", "method": {"name": "r²SCAN", "program": "The DFT code and BoltzTraP2 26.3.1", "known_error": "In our tests on 28 metals, its plasma frequencies missed the measured ones by 13% in the median and were mostly too high, most of all in the magnets Fe and FeSn, at 1.7 and 2.6 times the measured."}, "notes": ["BoltzTraP2 interpolated the bands from 1737 irreducible k-points. The sums over the Fermi surface are at 300 K, without spin–orbit coupling, averaged over magnetic domains. The plasma frequency is Drude's, unscreened. All electrons are taken to have one mean free path λ, which isn't calculated. Correlations that make electrons heavier are left out.", "These are the figures of the magnetic order that is given, and can change much with that order."], "caution": "The crystal's structure or ground state is in some doubt; see the notes after the results.", "structure": {"cell": {"a": 3.81, "c": 12.831}, "sites": [["Ca", "1a", 0, 0, 0], ["Y", "1d", 0.5, 0.5, 0.5], ["Y", "2h", 0.5, 0.5, 0.2091], ["Mg", "2g", 0, 0, 0.3542]], "relaxed_in": "r²SCAN", "starting_structure": "a calculated one from the Alexandria database"}, "values": {"plasma_frequency_eV": 1.98, "rms_fermi_velocity_1e5_m_per_s": 2.09, "resistivity_times_mean_free_path_1e-16_ohm_m2": 28.9, "lowest_plasma_frequency_eV": 1.78, "highest_plasma_frequency_eV": 2.08, "resistivity_times_mean_free_path_along_best_axis_1e-16_ohm_m2": 26.7, "resistivity_times_mean_free_path_along_worst_axis_1e-16_ohm_m2": 34.8}, "ground_state": {"method": "r²SCAN", "program": "dft", "energy_above_hull_meV_per_atom": 52, "magnetic_order": "antiferromagnetic", "kind_of_order_is_decided_in_this_method": false}, "notes_on_the_results": {"notes": ["The plasma frequency is 2.08 eV in the ab plane and 1.78 along c, with a root mean square of 1.98. On their own k-mesh, these sums have 1.07 states per eV and atom at the Fermi level.", "The resistivity times λ is 26.7 × 10⁻¹⁶ Ω m² in the ab plane and 34.8 along c, with a harmonic mean of 28.9.", "The remaining notes are on the crystal's structure and ground state.", "The magnetic order is undecided, since the lowest states are too close to rank with confidence. DFT often gives a metal weak moments that the real one lacks, so this one's may not be real.", "In its magnetic order, a distortion strains the crystal by up to 0.5%, which is averaged out in the structure that is given."]}, "run_times": {"this_property": ["r²SCAN single point with band energies, 10 runs (12 atoms, 256 k-points, spin-polarised): from 52 s (bands at 48 k-points) to 2.2 min (bands at 868 k-points) on 16 vCPUs (AMD EPYC), summing to 13 min.", "BoltzTraP2, band interpolation and Boltzmann transport, 5 runs (12 atoms, 22 bands): from 4 s (48 irreducible k-points) to 28 s (1,737 irreducible k-points) on 4 vCPUs (AMD EPYC), summing to 50 s.", "Together these used 3.6 vCPU-hours."]}}